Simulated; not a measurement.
{"film": "hydrogenated amorphous silicon nitride (SiN:H) with 20% H", "guest": "In", "charge": "+1", "method": "Plane-wave PAW DFT in our DFT code, at Γ, in fixed periodic cells with one added atom of the guest. Many starts were proposed by a learned potential, and r²SCAN found every structure here, with a cutoff of 330 eV, coarse grids and a held total spin. Energies are single points at those structures, with a free spin and the program's search for lower electronic states, in r²SCAN, r²SCAN+rVV10 and PBEsol at 570 eV, and in HSE06 and DD-PBE0 at 510 eV. (The cutoffs are smooth, and the program's warnings quote their upper ends, 10% higher.) Another method may prefer another site, spin or path than r²SCAN's. DD-PBE0 is PBE0 with 1/ε∞ of exact exchange, here 0.28. A full shell with a wide gap was tested for a magnetic state only in r²SCAN. There is no spin–orbit coupling, and no thermal or zero-point term. A cell's highest filled and lowest empty Kohn–Sham levels are given where they lie at the guest, shifted for its images, which can put them outside the gap.", "cells": "The film is modelled by 5 periodic cells, with no surface, which were chosen from 12 for a low energy and a wide gap. Each was built from chosen groups, with no dangling bond, by Wooten, Winer and Weaire's bond switching on our own rough springs, at a chosen 2.5 g/cm³, so its chemistry is assumed, and a deposited film has more defects. The learned potential PET-MAD-S 1.6 then relaxed each, with or without a brief anneal, and kept whichever of 40 or more local disturbances lowered it, and r²SCAN+rVV10 relaxed it to zero stress. This record uses 4 of them. Once relaxed, the fourth has one twofold N.", "check_against_measurements": "This has only loose comparisons. r²SCAN's barrier of Cu⁺ is 31% over a tracer's 1.1 eV in a CVD nitride with 16% H (Gupta et al., Appl. Phys. Lett., 1992, where the charge is our assumption). Na⁺'s is nine times a fit to flat-band shifts, whose prefactor is too low for a hop in the bulk. In the method's main check, which it missed, singly charged ions' barriers in SiO₂ and As₂Se₃ were about a quarter too low.", "known_errors": "Cells' barriers scatter by a median 21% of their mean. A missed chain leaves a barrier too high, and a missed site too low. Searched twice as hard from another seed, 11 barriers under 2.8 eV moved by a mean of 7% (37% at worst). Higher ones are usually too high: 11 moved by a mean of 12% (39% at worst), mostly downwards. The RPA, at r²SCAN's structures, differed from 113 full shells' barriers by a mean of 4%, and VASP's r²SCAN from 14 barriers by 1%. In cells four times as large, 9 barriers at charge +1 moved by a mean of 1.4%, and 3 other saddles weren't found again. Real films have rarer and deeper traps, and other defects, than a few small cells do.", "film_alone": {"atoms_in_a_cell": {"Si": 44, "N": 62, "H": 26}, "density_g_per_cm3": 2.55, "r²SCAN_permittivity_at_Γ_as_a_median_of_three_cells": {"static": 6.71, "optical": 3.53}, "gap_at_Γ_eV": {"r²SCAN": 4.3, "r²SCAN+rVV10": 4.19, "PBEsol": 3.71, "HSE06": 5.17, "DD-PBE0": 6.19}, "flaws_summed_over_these_cells": {"N with 4 bonds": 1, "N with 2 bonds": 1}}, "definitions": "A cell's barrier is the highest top on the lowest chain of hops found that takes the guest from its lowest site to a site at least 10 Å away, and counts from the lowest site. The search, in r²SCAN, pulled the guest from the low sites in many directions, ran elastic bands between some of them, converged the saddles that mattered, and relaxed to both sides of each. The other methods were run only at the first site and r²SCAN's one or two highest tops, so they can miss their own highest. It's that atom's own barrier, with no field and no other defect. The charge is the whole cell's, and the barrier has no correction for its images. The film's strain energy is that of its atoms as they stand, with the guest taken away, over the untouched film. Its lasting change compares the last site with the first, each emptied and relaxed. Two of the film's atoms count as bonded up to 0.33 Å over their covalent radii's sum, unless both are Si, Ge, B or P and they share two or more N, O or C neighbours. A bond is listed as broken or made only if their distance also changes by over 0.5 Å, and a metal's contacts with metals, Si or Ge aren't listed.", "this_charge's_mean_energy_over_the_stablest_at_mid-gap_eV": {"r²SCAN": 0.0, "HSE06": 0.0}, "methods_spread_percent_of_r²SCAN's": 12, "methods_agree_on_the_cells'_order": true, "rates": {"about": "log₁₀ of the rate a second of such a move, from each method's mean barrier, with an assumed prefactor of 10¹³ a second, no field, and the film and the charge unchanged. An error of 0.2 eV is 1.5 powers of ten at 400 °C.", "100 °C": {"r²SCAN": -19.4, "r²SCAN+rVV10": -19.5, "PBEsol": -15.8, "HSE06": -18.7, "DD-PBE0": -18.9, "r²SCAN's_slowest_and_fastest_cells": [-27.4, -12.0]}, "400 °C": {"r²SCAN": -5.0, "r²SCAN+rVV10": -5.0, "PBEsol": -2.9, "HSE06": -4.6, "DD-PBE0": -4.7, "r²SCAN's_slowest_and_fastest_cells": [-9.4, -0.8]}}, "by_cell": {"cell 1": {"search": "317 pulls and 7 bands met 54 sites and 10 converged saddles, in 8,496 force calls, of which the last 3,661 gained little or nothing.", "r²SCAN": {"lowest_site": {"film's_bonds_changed": "none", "neighbours_Å": "N 2.48", "guest's_Bader_charge_e": 0.79, "cell's_moment_μB": 0, "film's_strain_energy_eV": 0.36}, "highest_top": {"distance_from_the_lowest_site_Å": 3.2, "film's_bonds_changed_since_then": "none", "neighbours_Å": "N 2.28, H 2.30, H 2.33", "guest's_Bader_charge_e": 0.77, "cell's_moment_μB": 0, "highest_filled_level": {"over_the_film's_valence_edge_eV": 0.37, "share_on_the_guest": 0.34}, "film's_strain_energy_eV": 1.05, "atoms_within_3.6_Å_of_the_guest_xyz": "N 1.56 -0.10 -1.66; H -1.04 0.97 1.80; H -1.41 1.03 -1.54; H -0.79 -1.16 1.92; H 1.70 0.88 -1.90; H 1.98 0.61 1.77; N -2.67 -0.60 0.22; N 1.26 0.63 2.49; Si -2.62 0.18 -1.36; Si 0.26 -0.71 2.86; Si 2.82 -0.74 -0.64; Si -2.45 0.61 1.62; N 2.18 -2.09 0.20; N 3.38 0.51 0.36"}, "hops": [{"top_eV": 1.85, "neighbours_at_the_top_Å": "N 2.28, H 2.30, H 2.33", "next_site_eV": 0.35, "neighbours_there_Å": "H 2.30, N 2.48, Si 3.09", "guest_moves_Å": 4.9, "film's_largest_move_Å": 1.4, "lesser_sites_passed": 1}, {"top_eV": 0.53, "neighbours_at_the_top_Å": "H 2.15, N 2.54, N 2.60", "next_site_eV": 0.17, "neighbours_there_Å": "H 2.31, N 2.61, N 2.69", "guest_moves_Å": 2.3, "film's_largest_move_Å": 0.8}, {"top_eV": 0.74, "neighbours_at_the_top_Å": "N 2.31, N 2.70, Si 2.99", "next_site_eV": 0.06, "neighbours_there_Å": "N 2.67, N 2.71", "guest_moves_Å": 3.9, "film's_largest_move_Å": 2.0}, {"top_eV": 0.59, "neighbours_at_the_top_Å": "N 2.52", "next_site_eV": 0.3, "neighbours_there_Å": "N 2.67", "guest_moves_Å": 4.5, "film's_largest_move_Å": 1.7, "lesser_sites_passed": 4}], "film's_bonds_changed_at_the_end": "none", "lasting_change_in_the_film_eV": 0.12}}, "cell 2": {"search": "4 paths that a learned potential proposed, 223 pulls and 2 bands met 76 sites and 18 converged saddles, in 8,109 force calls, of which the last 4,672 gained little or nothing.", "r²SCAN": {"lowest_site": {"film's_bonds_changed": "none", "neighbours_Å": "N 2.62, N 2.63", "guest's_Bader_charge_e": 0.75, "cell's_moment_μB": 0, "film's_strain_energy_eV": 0.58}, "highest_top": {"distance_from_the_lowest_site_Å": 7.8, "film's_bonds_changed_since_then": "none", "neighbours_Å": "N 2.31, N 2.48, N 2.59, Si 2.86", "guest's_Bader_charge_e": 0.78, "cell's_moment_μB": 0, "highest_filled_level": {"over_the_film's_valence_edge_eV": 1.18, "share_on_the_guest": 0.36}, "film's_strain_energy_eV": 1.85, "atoms_within_3.6_Å_of_the_guest_xyz": "N -0.41 -2.15 -0.73; N 1.81 1.61 0.53; H 0.47 -2.11 -1.24; N -1.66 0.51 -1.92; H 2.37 1.23 -0.22; H -2.38 0.18 -1.28; N -0.48 0.49 2.71; N 1.70 -2.04 0.91; Si -1.27 1.84 1.78; N -2.07 2.01 0.21; Si 0.09 -2.77 0.89; Si -1.42 2.17 -1.50; Si 0.84 2.97 0.14; N 0.21 2.78 -1.43; H 1.06 0.74 -2.92; N -0.82 -2.36 2.30; H 0.16 1.06 3.27; Si -0.07 -1.10 3.31; N -0.10 3.15 1.61"}, "hops": [{"top_eV": 1.29, "top_is": "the highest point of a pull or a band, as no saddle converged", "neighbours_at_the_top_Å": "H 2.26", "next_site_eV": 0.44, "neighbours_there_Å": "N 2.50, N 2.53", "guest_moves_Å": 1.8, "film's_largest_move_Å": 2.0}, {"top_eV": 1.75, "neighbours_at_the_top_Å": "N 2.48, N 2.56", "next_site_eV": 0.87, "neighbours_there_Å": "N 2.44, N 2.46", "guest_moves_Å": 0.5, "film's_largest_move_Å": 3.7}, {"top_eV": 1.59, "neighbours_at_the_top_Å": "H 2.15, N 2.47", "next_site_eV": 0.33, "neighbours_there_Å": "N 2.58, N 2.60", "guest_moves_Å": 3.6, "film's_largest_move_Å": 1.7, "lesser_sites_passed": 1}, {"top_eV": 0.53, "neighbours_at_the_top_Å": "N 2.50, N 2.70", "next_site_eV": 0.3, "neighbours_there_Å": "N 2.48, N 2.58", "guest_moves_Å": 0.6, "film's_largest_move_Å": 2.1}, {"top_eV": 2.99, "neighbours_at_the_top_Å": "N 2.31, N 2.48, N 2.59, Si 2.86", "next_site_eV": 0.24, "neighbours_there_Å": "N 2.69, N 2.70", "guest_moves_Å": 5.2, "film's_largest_move_Å": 1.7, "lesser_sites_passed": 2}, {"top_eV": 1.42, "neighbours_at_the_top_Å": "N 2.39, N 2.48", "next_site_eV": 0.62, "neighbours_there_Å": "H 2.29", "guest_moves_Å": 5.3, "film's_largest_move_Å": 1.5, "lesser_sites_passed": 2}], "film's_bonds_changed_at_the_end": "none", "lasting_change_in_the_film_eV": -0.15}}, "cell 3": {"search": "185 pulls and 11 bands met 54 sites and 7 converged saddles, in 6,631 force calls, of which the last 3,715 gained little or nothing.", "r²SCAN": {"lowest_site": {"film's_bonds_changed": "none", "neighbours_Å": "H 2.25, N 2.39", "guest's_Bader_charge_e": 0.78, "cell's_moment_μB": 0, "film's_strain_energy_eV": 0.53, "atoms_within_3.6_Å_of_the_guest_xyz": "H 1.89 -1.19 0.24; H 0.03 -1.20 -2.06; N -2.28 -0.14 -0.69; H -2.32 0.87 -0.54; H 1.46 1.81 -1.05; H -0.84 0.72 2.60; N -1.11 -1.89 1.98; H -0.73 2.83 0.93; N -0.92 3.12 -0.03; Si -1.76 -0.42 2.74; N 1.78 2.73 -0.74; H -0.90 0.87 -3.17; Si 2.44 -2.55 0.34"}, "highest_top": {"distance_from_the_lowest_site_Å": 4.7, "film's_bonds_changed_since_then": "none", "neighbours_Å": "H 2.04, N 2.27, N 2.61, Si 2.71", "guest's_Bader_charge_e": 0.82, "cell's_moment_μB": 0, "lowest_empty_level": {"over_the_film's_valence_edge_eV": 2.52, "share_on_the_guest": 0.24}, "film's_strain_energy_eV": 1.79}, "hops": [{"top_eV": 2.25, "neighbours_at_the_top_Å": "H 2.04, N 2.27, N 2.61, Si 2.71", "next_site_eV": 0.12, "neighbours_there_Å": "N 2.60, N 2.73", "guest_moves_Å": 8.7, "film's_largest_move_Å": 0.6, "lesser_sites_passed": 3}, {"top_eV": 0.48, "neighbours_at_the_top_Å": "H 2.26, N 2.35, N 2.54", "next_site_eV": 0.0, "neighbours_there_Å": "H 2.25, N 2.39", "guest_moves_Å": 2.6, "film's_largest_move_Å": 0.6}], "film's_bonds_changed_at_the_end": "none", "lasting_change_in_the_film_eV": 0.0}}}, "doubts": ["Some of these results are doubtful; see the notes after them."], "notes_on_the_results": {"doubts": ["At the lowest site in cell 4, the guest binds to or undoes a flaw of the cell's own (N with 2 bonds), which may hold some of the charge, and may be rarer in a real film."]}, "run_times": ["further relaxations at one charge, in r²SCAN at the searches' cutoff, in our DFT code, 4 runs (133 atoms): 532 to 909 s each on 8 vCPUs (AMD EPYC).", "a stretch of the search for hops, in r²SCAN at the searches' cutoff, in our DFT code, 12 runs (133 atoms): 728 to 7,474 s each on 8 vCPUs (AMD EPYC, Intel Xeon).", "single points in r²SCAN, with the search for lower states, in our DFT code, 15 runs (132 to 133 atoms): 39 to 393 s each on 8 vCPUs (AMD EPYC, AMD EPYC 9755, Intel Xeon).", "single points in r²SCAN, then r²SCAN+rVV10, then PBEsol, with the search for lower states, in our DFT code, 9 runs (133 atoms): 57 to 168 s each on 8 vCPUs (AMD EPYC, Intel Xeon).", "single points in HSE06, then DD-PBE0, with the search for lower states, in our DFT code, 9 runs (133 atoms): 13 to 22 s each on one H200.", "relaxations of the film with the guest taken out, in r²SCAN at the searches' cutoff, in our DFT code, 5 runs (132 atoms): 114 to 366 s each on 4 vCPUs (AMD EPYC, AMD EPYC 9755, Intel Xeon).", "searches for saddles and their ends with a learned potential, and not DFT, 4 runs (133 atoms): 74 to 137 s each on one shared H100.", "saddles from proposed paths, in r²SCAN at the searches' cutoff, in our DFT code (133 atoms): 1,355 s on 8 vCPUs (AMD EPYC).", "bands that could complete a lower chain, in r²SCAN at the searches' cutoff, in our DFT code (133 atoms): 36 s on one H100.", "a stretch of the search for hops, in r²SCAN at the searches' cutoff, in our DFT code, 3 runs (133 atoms): 295 to 1,410 s each on one H100.", "saddles from proposed paths, in r²SCAN at the searches' cutoff, in our DFT code (133 atoms): 106 s on one H100."]}